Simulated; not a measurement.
{"formula": "La4VOSe6", "space_group": "P6_3mc", "property": "band gap", "method": {"name": "HSE06, without phonons or spin–orbit coupling", "program": "dft", "known_error": "In our tests on seven magnetic oxides of Ti or V, HSE06's gap was 0.9 to 2.2 eV wider than the measured one."}, "notes": ["Whether the gap is direct is judged in the zone of the magnetic cell, which is twice as large as the crystal's primitive cell and folds its bands.", "Excitations within a partly filled d shell can absorb light far below this gap.", "The remaining notes are on the crystal's structure and ground state.", "r²SCAN can choose the wrong magnetic order, or give one to a crystal that really has none."], "structure": {"cell": {"a": 9.794, "c": 7.067}, "sites": [["La", "2b", "1/3", "2/3", 0], ["La", "6c", 0.1992, 0.8008, 0.4525], ["V", "2a", 0, 0, 0.3021], ["O", "2b", "1/3", "2/3", 0.335], ["Se", "6c", 0.1207, 0.8793, 0.0565], ["Se", "6c", 0.4704, 0.5296, 0.739]], "relaxed_in": "r²SCAN", "starting_structure": "a guess, made by putting other elements into another crystal's structure, and relaxing or resizing it with learned potentials"}, "values": {"band_gap_eV": 2.92, "gap_type": "direct", "least_direct_gap_eV": 2.92}, "ground_state": {"method": "r²SCAN", "program": "dft", "energy_above_hull_meV_per_atom": 0, "band_gap_eV": 1.85, "magnetic_order": "antiferromagnetic"}, "run_times": {"this_property": ["HSE06 single point with band energies (48 atoms, 4 k-points, bands at 3 k-points, spin-polarised): 3.6 min on 32 vCPUs (Intel Xeon)."]}}